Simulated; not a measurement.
{"formula": "TaIrSi", "space_group": "Pnma", "property": "surface energy and work function", "of": {"face": "(1 0 0)", "terminations": ["Ir, with Si at 0.55 Å beneath it as cut", "Ta, with Ta at 0.31 Å beneath it as cut"]}, "method": {"name": "r²SCAN on a slab", "program": "dft", "known_error": "In our r²SCAN tests, work functions were 0.2 eV too low on average and up to 0.7 (37 faces of 16 crystals), and five elements' mean surface energies within 21% of measurement; compounds' are untested."}, "notes": ["The surface stress is rough: in our test on one face of a metal, it went from 0.8 to 1.9 N/m with the mesh and the thickness.", "The cut breaks 21.8 Ta–Ir (2.90 to 2.97 Å), 18.2 Ta–Si (2.66 to 2.75 Å), 7.3 Ir–Ir (2.81 Å), 7.3 Ir–Si (2.45 Å) and 7.3 Ta–Ta (3.40 Å) bonds per nm², for the two new faces together.", "The slab's two sides differ, so its energy and stress are their means, and any pair of numbers is in the order of the terminations.", "The slab is bare and stoichiometric. A learned potential (PET-OMat) chose its cut and starting positions, from which r²SCAN relaxed it, with its middle held. A reconstruction may have been missed, and no other thickness was tried.", "The values leave out spin–orbit coupling."], "values": {"mean_surface_energy_J_per_m2": 3.08, "work_function_eV": [4.92, 4.15], "mean_tensile_surface_stress_averaged_over_directions_N_per_m": 2.7, "outer_atoms_move_out_from_slab_middle_A": [{"Ir": -0.28}, {"Ta": -0.26}]}, "structure": {"cell": {"a": 6.401, "b": 3.78, "c": 7.275}, "sites": [["Ta", "4c", 0.024, 0.25, 0.1714], ["Ir", "4c", 0.145, 0.25, 0.5654], ["Si", "4c", 0.2686, 0.25, 0.8758]], "relaxed_in": "r²SCAN", "starting_structure": "a measured one from the Crystallography Open Database", "slab": {"atoms": 24, "thickness_A": 12.8, "surface_cell": {"a": 3.78, "b": 7.28, "gamma": 90.0}}}, "ground_state": {"method": "r²SCAN", "program": "dft", "energy_above_hull_meV_per_atom": 0, "magnetic_order": "none"}, "notes_on_the_results": {"notes": ["Another cut of this face gives 3.16 J/m², as the mean of its two sides."]}, "run_times": {"this_property": ["The learned potential PET-OMat, first guess at the structure, which DFT may not use (12 atoms): 7 s on 4 vCPUs (Intel Xeon).", "The learned potential PET-OMat, screening and relaxations of candidate slabs, 3 runs (at most 112 atoms): from 38 s (1 face) to 5.6 min (13 faces) on 16 vCPUs, summing to 7.0 min.", "r²SCAN relaxation in a fixed cell, 5 runs (cell with vacuum): from 22 s (24 atoms, 60 k-points, 5 steps) to 2.2 min (48 atoms, 30 k-points, 8 steps) on 16 vCPUs (AMD EPYC), summing to 5.2 min.", "r²SCAN single point, 9 runs: from 14 s (12 atoms, 1,215 k-points) to 96 s (48 atoms, 60 k-points, cell with vacuum) on 16 vCPUs (AMD EPYC), summing to 6.0 min.", "Together these used 4.9 vCPU-hours.", "These runs were for 5 cuts of its faces together."]}}